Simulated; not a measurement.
{"formula": "NiPd2", "space_group": "I4/mmm", "property": "surface energy and work function", "of": {"face": "(1 0 1)", "termination": "half a plane of Ni, with Pd at 0.92 Å beneath it as cut"}, "method": {"name": "r²SCAN on a slab", "program": "dft", "known_error": "In our r²SCAN tests on four faces of Fe and Ni, work functions were 0.25 to 1.0 eV too low, and Fe's mean surface energy matched measurement; other magnets' are untested."}, "notes": ["The slab was started in the crystal's magnetic order, and no other was tried at the face.", "The surface stress is rough: in our test on one face of a metal, it went from 0.8 to 1.9 N/m with the mesh and the thickness.", "The moments are sizes, for each element's outermost atoms, however deep those lie. Each is within a sphere whose radius is about 0.4 of its atom's shortest bond, so a change in that bond at the face changes the value by that alone.", "The cut leaves half of one plane on each side, and a face that ends in a whole plane can have very different values.", "The slab is bare and stoichiometric. A learned potential (PET-OMat) chose its cut and starting positions, from which r²SCAN relaxed it. A reconstruction may have been missed, and no other thickness was tried.", "The remaining notes are on the crystal's structure and ground state.", "r²SCAN can give a metal moments that are too large, or that the real one lacks, and can choose the wrong order."], "caution": "Some of these results are doubtful; see the notes after them.", "values": {"surface_energy_J_per_m2": 1.8, "work_function_eV": 4.61, "tensile_surface_stress_averaged_over_directions_N_per_m": 2.0, "outer_atoms_move_out_from_slab_middle_A": {"Ni": -0.25}, "moment_within_spheres_of_topmost_atoms_μB": {"Ni": 1.19, "Pd": 0.32}, "their_moment_within_spheres_in_the_crystal_μB": {"Ni": 1.08, "Pd": 0.32}}, "structure": {"cell": {"a": 2.742, "c": 10.868}, "sites": [["Ni", "2a", 0, 0, 0], ["Pd", "4e", 0, 0, 0.3438]], "relaxed_in": "r²SCAN", "starting_structure": "a calculated one from the Alexandria database", "slab": {"atoms": 24, "thickness_A": 10.6, "surface_cell": {"a": 2.74, "b": 11.21, "gamma": 90.0}}}, "ground_state": {"method": "r²SCAN", "program": "dft", "energy_above_hull_meV_per_atom": 4, "magnetic_order": "ferromagnetic"}, "notes_on_the_results": {"notes": ["The crystal itself has a stress across the face that comes to 0.6 N/m, so the surface stress may be off by about as much.", "The cut breaks 26.0 Ni–Pd (2.58 Å), 26.0 Pd–Pd (2.74 to 2.81 Å) and 6.5 Ni–Ni (2.74 Å) bonds per nm², for the two new faces together.", "Another cut of this face gives 1.83 J/m², as the mean of its two sides."]}, "run_times": {"this_property": ["The learned potential PET-OMat, first guess at the structure, which DFT may not use (3 atoms): 11 s on 4 vCPUs (AMD EPYC).", "The learned potential PET-OMat, screening and relaxations of candidate slabs, 3 runs (at most 96 atoms): from 17 s (1 face) to 49 s (13 faces) on 16 vCPUs (AMD EPYC), summing to 85 s.", "r²SCAN relaxation in a fixed cell, 4 runs (spin-polarised, cell with vacuum): from 13 s (9 atoms, 196 k-points, 3 steps) to 3.5 min (24 atoms, 56 k-points, 5 steps) on 16 vCPUs, summing to 8.2 min.", "r²SCAN single point, 4 runs (spin-polarised): from 63 s (9 atoms, 400 k-points, cell with vacuum) to 5.1 min (3 atoms, 5,000 k-points) on 4 vCPUs (Intel Xeon), summing to 13 min.", "r²SCAN single point, 4 runs (spin-polarised): from 81 s (6 atoms, 2,500 k-points) to 2.0 min (12 atoms, 200 k-points, cell with vacuum) on 16 vCPUs (Intel Xeon), summing to 7.2 min.", "Together these used 5.4 vCPU-hours.", "These runs were for 4 cuts of its faces together."]}}